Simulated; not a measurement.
{"formula": "TlGdMnS3", "space_group": "Cmcm", "property": "electric field gradients and quadrupole couplings", "method": {"name": "r²SCAN+rVV10", "program": "dft", "known_error": "In our tests on 74 crystals, none a known magnet or with a U, 83 quadrupole couplings lay typically 10% from the measured ones, but small ones can be far off, and in four salts with nearly degenerate d orbitals Fe's Mössbauer splittings were mostly 1.6 to 3 times too large."}, "notes": ["The gradients are for atoms at rest. Vzz is the tensor's principal value of largest size. A coupling is the size of eQVzz/h, for the isotope's tabulated quadrupole moment Q (Stone, IAEA, INDC(NDS)-0833, 2021). A site's number counts its element's sites in the structure's order.", "Spin–orbit coupling is left out, which can move the gradients at and beside Tl and Gd. In our tests it moved some heavy elements' by next to nothing, and Bi's in Bi₂Se₃ by over half.", "The gradient at Gd is less sure than the known error says: in our tests on three metals, Gd's was 0.4 to 1.6 times the measured one.", "We haven't compared a gradient at Tl with measurement, so the known error doesn't cover it.", "The gradients are those of the magnetic state, whose order, uneven filling of the orbitals or slight distortion can give a site a gradient or an asymmetry that the structure's symmetry forbids. Where it makes a site's atoms differ, the largest is given. An NQR line leaves out the hyperfine field of that order, which would split it.", "The remaining notes are on the crystal's structure and ground state.", "Without a U, the gap in r²SCAN+rVV10 of a compound with moments on an open d shell can be several times too narrow.", "r²SCAN+rVV10 can choose the wrong magnetic order, or give one to a crystal that really has none."], "caution": "Some of these results are doubtful; see the notes after them.", "values": {"sites": {"Tl": {"Vzz_1e21_V_per_m2": 3.53, "asymmetry": 0.37}, "Gd": {"Vzz_1e21_V_per_m2": 8.97, "asymmetry": 0.44, "isotope": "155Gd", "quadrupole_coupling_size_MHz": 275, "highest_NQR_line_MHz": 142}, "Mn": {"Vzz_1e21_V_per_m2": -4.28, "asymmetry": 0.35, "Vzz_axis": "along c", "isotope": "55Mn", "quadrupole_coupling_size_MHz": 34.1, "highest_NQR_line_MHz": 10.0}, "S1": {"Vzz_1e21_V_per_m2": 2.6, "asymmetry": 0.95, "isotope": "33S", "quadrupole_coupling_size_MHz": 4.37, "highest_NQR_line_MHz": 2.49}, "S2": {"Vzz_1e21_V_per_m2": 2.91, "asymmetry": 0.28, "isotope": "33S", "quadrupole_coupling_size_MHz": 4.88, "highest_NQR_line_MHz": 2.47}}}, "structure": {"cell": {"a": 4.023, "b": 13.741, "c": 10.747}, "sites": [["Tl", "4c", 0, 0.2577, 0.25], ["Gd", "4a", 0, 0, 0], ["Mn", "4c", 0, 0.544, 0.25], ["S", "4c", 0, 0.9447, 0.25], ["S", "8f", 0, 0.3706, 0.5611]], "relaxed_in": "r²SCAN+rVV10", "starting_structure": "a calculated one from the Open Quantum Materials Database"}, "ground_state": {"method": "r²SCAN+rVV10", "program": "dft", "energy_above_hull_meV_per_atom": 48, "magnetic_order": "antiferromagnetic"}, "notes_on_the_results": {"notes": ["By Löwdin's projections, Mn's d orbitals hold 5.41 electrons, and dxy + dx²−y² − (dxz + dyz)/2 − dz² is −0.03, with z along the axis of Vzz. These counts move charge from anions to cations, so they compare only between sites with like neighbours, and to about 0.03 electron. A positive imbalance makes Vzz more positive, but uneven p orbitals, which aren't counted, often outweigh it.", "Where the asymmetry is near 1, Vzz's sign and axis say little."]}, "run_times": {"this_property": ["r²SCAN+rVV10 single point with electric field gradients (24 atoms, 72 k-points, spin-polarised): 59 s on 16 vCPUs (AMD EPYC).", "r²SCAN+rVV10 single point (24 atoms, 72 k-points, spin-polarised): 3.9 min on 16 vCPUs (Intel Xeon).", "Together these used 78 vCPU-minutes."]}}